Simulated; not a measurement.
{"formula": "PbYbBr4", "space_group": "P2/m", "property": "electric field gradients and quadrupole couplings", "method": {"name": "r²SCAN+rVV10", "program": "dft", "known_error": "In our tests on 74 crystals, 83 quadrupole couplings of various elements lay typically 10% from the measured ones, and within 25% four times in five, though small ones can be far off."}, "notes": ["The gradients are for atoms at rest. Vzz is the tensor's principal value of largest size. A coupling is the size of eQVzz/h, for the isotope's tabulated quadrupole moment Q (Stone, IAEA, INDC(NDS)-0833, 2021). A site's number counts its element's sites in the structure's order.", "Spin–orbit coupling is left out, which can move the gradients at and beside Pb and Yb. In our tests it moved some heavy elements' by next to nothing, and Bi's in Bi₂Se₃ by over half.", "We haven't compared a gradient at Pb with measurement, so the known error doesn't cover it.", "The remaining notes are on the crystal's structure and ground state.", "r²SCAN binds trivalent Yb too weakly, by about 0.6 eV for each Yb atom beyond its usual error, and divalent YbCl₂ by 0.4, in our tests against measurement.", "r²SCAN puts ytterbium's filled 4f states too high, so the real gap may be much wider than r²SCAN's.", "With spin–orbit coupling a gap in r²SCAN+rVV10 is usually too narrow, so it needn't be nearer the real one than the gap without."], "caution": "Some of these results are doubtful; see the notes after them.", "values": {"sites": {"Pb": {"Vzz_1e21_V_per_m2": 2.16, "asymmetry": 0.26}, "Yb": {"Vzz_1e21_V_per_m2": null}, "Br1": {"Vzz_1e21_V_per_m2": 5.52, "asymmetry": 0.87, "Vzz_axis": "towards a neighbouring Pb", "isotope": "79Br", "quadrupole_coupling_size_MHz": 41.2, "highest_NQR_line_MHz": 23.1}, "Br2": {"Vzz_1e21_V_per_m2": -5.59, "asymmetry": 0.45, "Vzz_axis": "at 13° to its shortest bond (to Yb)", "isotope": "79Br", "quadrupole_coupling_size_MHz": 41.8, "highest_NQR_line_MHz": 21.6}}}, "structure": {"cell": {"a": 6.272, "b": 4.252, "c": 7.491, "beta": 90.73}, "sites": [["Pb", "1a", 0, 0, 0], ["Yb", "1f", 0, 0.5, 0.5], ["Br", "2m", 0.253, 0, 0.3484], ["Br", "2n", 0.2649, 0.5, 0.8175]], "relaxed_in": "r²SCAN+rVV10", "starting_structure": "a calculated one from the Open Quantum Materials Database"}, "ground_state": {"method": "r²SCAN+rVV10", "program": "dft", "energy_above_hull_meV_per_atom": 41, "magnetic_order": "none"}, "notes_on_the_results": {"notes": ["In 10²¹ V/m², Vzz comes out as +2.92 (asymmetry 0.87) at Yb. That isn't given as a value, since the f shell may be partly filled, and this calculation can't be relied on for which of its orbitals are filled.", "By Löwdin's projections, Br1's p orbital along the axis of Vzz holds 1.73 electrons, and the two across it 1.81 each on average; Br2's p orbital along the axis of Vzz holds 1.85 electrons, and the two across it 1.75 each on average. These counts move charge from anions to cations, so they compare only between sites with like neighbours, and to about 0.03 electron. In our tests an imbalance of under 0.2 electron followed the gradient poorly.", "Where the asymmetry is near 1, Vzz's sign and axis say little.", "The remaining notes are on the crystal's structure and ground state.", "Spin–orbit coupling takes the ground state's density of states at the Fermi level from 0.00 to 2.36 per eV per atom."]}, "run_times": {"this_property": ["r²SCAN+rVV10 single point with electric field gradients (6 atoms, 180 k-points): 33 s on 4 vCPUs (Intel Xeon).", "r²SCAN+rVV10 single point (6 atoms, 180 k-points): 32 s on 4 vCPUs (Intel Xeon).", "Together these used 4.3 vCPU-minutes."]}}